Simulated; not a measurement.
{"film": "amorphous In₂O₃", "defect": "one added H", "method": "Plane-wave PAW DFT in VASP 6.6.1, with the potentials In_d, Ga_d_GW, Zn, O and H, at 450 eV, in a periodic amorphous cell of about 72 metal atoms, made self-consistent at the one k-point (¼, ¼, ¼). Each run begins with a rough one in PBEsol, which in a charged cell gives a BRMIX warning, as it starts from neutral atoms. Every run is a single point at a structure that r²SCAN relaxed in our DFT code, in a cell that a learned potential had quenched. A defect's structure is a minimum from a search about one site. It needn't be the lowest there, nor its charge the stable one. The cell has one defect for about 100 O, and a uniform background cancels any charge. Its O are matched to the perfect film's by the least movement, which also names any vacant site, and a distance from the defect is from the nearest of that site and its H. r²SCAN and LAK are meta-GGAs, and HSE06 is a screened hybrid. A shift is a core electron's binding energy, as XPS sees it, less its element's mean in the perfect cell. An initial-state shift has no hole, and is that of the depth of r²SCAN's 1s level, for the metals too. A shift with the hole comes from the cost in total energy of taking an electron from one atom's O 1s, In 3d, Ga 2p or Zn 2p shell and out of the cell, while the valence electrons relax, without spin, and the atoms and the other core electrons are held. That cost less the 1s level's depth is set against its mean over eight O, or two atoms of that metal, drawn at random from the perfect cell, and the difference is added to the initial-state shift. A defect's cell is aligned with the perfect one on the levels of the half of the atoms that lie furthest from the defect. The atoms described are any hydroxyl's O, the nearest metal to any H on metal and, where electrons are trapped, the nearby metal or pair of metals whose spheres gain most s electrons in r²SCAN. Beside an H, those must also match the metals that hold the electrons in our DFT code. If that leaves no O or no metal, the most changed one is added, which is that within 4 Å whose 1s level the defect moves most, up or down. In, Ga and Zn count as bonded to O within 2.65, 2.35 and 2.5 Å, and to H within 2.45, 2.2 and 2.25, and H to O within 1.3.", "film's_making": "The film is modelled by 7 cubic, periodic and stoichiometric cells of 180 atoms, with no surface and no hydrogen of their own. A learned potential cooled each from a melt, at 30 K/ps from 1,900 to 700 K, at no pressure. Most compositions were cooled more slowly, but those like this one then tend to crystallise. 5 more of this film's cells were dropped for beginning to crystallise. r²SCAN relaxed the cells to zero pressure, though a cube keeps a shear stress of about 1 GPa, and aged them: it put a vacancy (neutral, and +2) or a proton at each O, or a hydride beside each metal atom, relaxed, undid that and relaxed again, and kept any form that was over 0.04 eV lower with no O–O or metal–metal bond. A wider search can still find lower ones. A sputtered or ALD film isn't made so, and its structure may differ.", "known_errors": "An initial-state shift can have the wrong sign beside a defect: in our first 450 or so defects, r²SCAN's hole added 0.4 to 1.0 eV at a hydroxyl, and took 0.3 to 1.0 eV from a metal with trapped electrons, 0.2 ± 0.1 from a hydride's metal and 0.1 ± 0.2 from an O beside a vacancy. Beside a charged defect that was alone, with no free carriers, the shifts would be roughly 0.2 eV higher for each positive charge and lower for each negative one, which can be 100% of them, and that isn't added. The few drawn atoms leave the zero of the shifts with a hole unsure by about 0.04 eV, or 8% of a shift of 0.5 eV. In five defects' cells, a cutoff of 600 eV or four k-points moved r²SCAN's shifts by at most 0.01 eV, or 2% of their mean size. Between gases, such shifts were within about 5% of those of PySCF with all electrons, though each metal had only two or three gases. No larger cell was tried, and no second code has repeated a film.", "lab_check": "Against hydroxyls' measured O 1s shifts in eight crystalline hydroxides and oxyhydroxides, r²SCAN's were 14% (0.16 eV) off on average, mostly too small, which passes our bar of 25%. LAK's and HSE06's were 12% off. In amorphous InGaZnO₄, ZnGa₂O₄ and ZnAl₂O₄, seven separations of O 1s from a metal's line, less the same in that metal's own oxide, were 92% (0.23 eV) off in r²SCAN, which misses that bar, though the sources themselves scatter by 0.1 to 0.3 eV. The shifts of metal–metal bonds in GaSe and InSe had the right sign and were 33% too small, but are too few for a test. No shift at a vacancy or a hydride was checked.", "series": "XPS shifts: added H atoms in amorphous In₂O₃", "cell": {"name": "cell 4, site 148", "atoms_with_no_defect": "In72 O108", "side_Å": 13.44, "film's_density_g/cm³": 6.77}, "charge": "−1", "hydrogen_is": "a hydroxyl", "atoms_within_4_Å_of_the_defect_or_described_below,_by_their_numbers_in_this_cell,_xyz_in_Å": "H 180: 0.00 0.00 0.00; O 142: -0.54 -0.74 0.38; O 148: 1.29 1.27 -0.21; O 79: 1.19 -1.58 -1.73; In 13: 0.86 -2.49 0.23; In 63: -2.24 0.53 1.40; O 173: -2.20 1.57 -0.38; In 27: -2.02 -1.74 -0.90; O 86: -0.67 1.63 2.25; In 36: 2.68 0.05 -1.09; In 23: 1.16 2.25 1.59; O 176: 2.71 -1.51 0.37; O 73: -1.56 -0.75 -2.73; In 50: -2.13 1.35 -2.48; O 165: -0.44 2.57 -2.44; O 112: -3.21 -1.30 0.91; O 81: -1.10 -3.46 -0.18; In 5: 1.54 3.01 -1.44; O 151: 1.74 0.94 3.14; O 108: 0.43 3.85 0.24; O 90: -1.92 -0.53 3.34; O 146: 2.36 1.46 -2.79; In 16: -1.67 3.59 -0.52; In 21: -4.84 1.45 -2.83", "about_this_form": ["Its H is bonded as at charge +1, and metals nearby trap the two further electrons. Except in Ga-rich films with no In, such forms nearly always lie over their site's form at +1 in HSE06, even with the Fermi level at the conduction edge.", "The film doesn't go back once this defect is undone, so its changes include a lasting rearrangement."], "atoms": [{"line": "O 1s of atom 142", "is": "a hydroxyl's O", "neighbours_(and_how_many_O_each_metal_has)": "In at 2.20 Å (5 O), In at 2.24 Å (6 O), In at 2.35 Å (6 O); H at 0.990 Å", "from_the_defect_Å": 0.99, "in_the_perfect_film": "In at 2.08 Å (6 O), In at 2.15 Å (5 O), In at 2.22 Å (6 O), In at 2.25 Å (6 O)", "moved_from_there_Å": 0.27, "initial-state_shift_in_r²SCAN_eV": 0.82, "of_which_the_change_from_the_perfect_film_eV": 0.62, "shift_with_the_hole_eV": {"r²SCAN": 1.46, "LAK": 1.6, "HSE06": 1.47}}, {"line": "In 3d of atom 21", "is": "a metal with a share of the trapped electrons", "neighbours": "O at 2.01, 2.15 and 2.17 Å; nearest metal In at 2.73 Å", "from_the_defect_Å": 5.79, "in_the_perfect_film": "O at 2.03, 2.08, 2.24, 2.31 and 2.40 Å; nearest metal In at 3.23 Å", "moved_from_there_Å": 0.69, "s_electrons_gained_in_r²SCAN": 0.14, "initial-state_shift_in_r²SCAN_eV": 0.58, "of_which_the_change_from_the_perfect_film_eV": 0.01, "shift_with_the_hole_eV": {"r²SCAN": 0.07, "LAK": 0.01, "HSE06": 0.07}}, {"line": "In 3d of atom 50", "is": "a metal with a share of the trapped electrons", "neighbours": "O at 2.08, 2.11, 2.19 and 2.45 Å; nearest metal In at 2.73 Å", "from_the_defect_Å": 3.54, "in_the_perfect_film": "O at 2.07, 2.08, 2.22, 2.23, 2.23 and 2.47 Å; nearest metal In at 3.01 Å", "moved_from_there_Å": 2.3, "s_electrons_gained_in_r²SCAN": 0.13, "initial-state_shift_in_r²SCAN_eV": 0.49, "of_which_the_change_from_the_perfect_film_eV": 0.22, "shift_with_the_hole_eV": {"r²SCAN": -0.03, "LAK": -0.07, "HSE06": -0.05}}], "other_atoms_within_4_Å": {"columns": "the atom (and its neighbours), its distance from the defect in Å, its initial-state shift in r²SCAN, and the change in that from the perfect film, in eV", "rows": ["O 148 (In3, was In4) 1.82 -0.29 -0.26", "O 79 (In4) 2.63 -0.29 -0.23", "In 13 (6 O) 2.64 -0.18 -0.17", "In 63 (6 O) 2.69 -0.43 -0.32", "O 173 (In3, was In4) 2.73 -0.25 -0.30", "In 27 (5 O) 2.82 0.58 0.32", "O 86 (In4) 2.85 -0.31 -0.52", "In 36 (6 O) 2.90 -0.33 -0.13", "In 23 (5 O, was 6 O) 2.99 -0.42 -0.06", "O 176 (In3) 3.13 -0.13 -0.12", "O 73 (In4) 3.23 0.67 0.39", "O 165 (In4) 3.57 0.08 -0.21", "O 112 (In4) 3.58 0.50 0.14", "O 81 (In4) 3.64 0.38 0.16", "In 5 (6 O) 3.67 -0.12 0.14", "O 151 (In3) 3.71 -0.64 -0.38", "O 108 (In4) 3.88 0.21 0.43", "O 90 (In4) 3.88 -0.05 -0.19", "O 146 (In4) 3.93 -0.09 0.09", "In 16 (6 O) 3.99 -0.16 -0.44"]}, "initial-state_shifts_in_r²SCAN_of_the_cell's_107_O_other_than_a_hydroxyl's": {"mean_change_from_the_perfect_film_of_the_13_within_4_Å_eV": -0.08, "greatest_eV": {"here": 0.69, "at_the_same_sites_in_the_perfect_film": 0.6}, "number_over_+0.8_eV": {"here": 0, "at_the_same_sites_in_the_perfect_film": 0}}, "rough_addition_to_the_shifts_beside_the_defect_if_it_were_alone,_with_no_background_or_free_carriers,_as_a_point_charge_in_the_film's_calculated_static_permittivity_eV": -0.16, "mean_seconds_for_one_hole_on_16_vCPUs,_with_the_last_two_starting_from_r²SCAN's_orbitals": {"the start in PBEsol": 261, "r²SCAN": 374, "LAK": 567, "HSE06": 2245}, "run_times": ["r²SCAN ground state, with core levels and field gradients, in VASP, 2 runs (180 to 181 atoms): 484 to 721 s each on 16 vCPUs (AMD EPYC, Intel Xeon).", "single points with a core hole in r²SCAN, then LAK, then HSE06, in VASP, 3 runs (181 atoms): 2,695 to 3,946 s each on 16 vCPUs (AMD EPYC, Intel Xeon).", "LAK ground state, with core levels and field gradients, in VASP (181 atoms): 1,107 s on 16 vCPUs (AMD EPYC).", "HSE06 ground state, with core levels and field gradients, in VASP (181 atoms): 3,353 s on 16 vCPUs (AMD EPYC)."]}